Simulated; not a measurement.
{"formula": "ZnTe", "space_group": "F-43m", "property": "surface energy and band edges", "of": {"face": "(1 1 0)", "termination": "ZnTe, with ZnTe at 2.15 Å beneath it as cut"}, "method": {"name": "r²SCAN+rVV10 on a slab, with HSE06 for the band edges that are marked so", "program": "dft", "known_error": "In our tests on ten faces, ionisation energies were on average 0.4 eV off in HSE06 and 0.8 in r²SCAN, and up to 1.1 and 1.7 too low (MgO), and seven faces' affinities 0.3 and 0.4 eV off on average, and up to 0.9 and 1.2; the surface energy is untested."}, "notes": ["The cut breaks 7.6 Zn–Te (2.63 Å) bonds per nm², for the two new faces together.", "The slab is bare and stoichiometric. A learned potential (PET-OMat) chose its cut and starting positions, from which r²SCAN+rVV10 relaxed it, with its middle held. A reconstruction may have been missed.", "The remaining notes are on the crystal's structure and ground state.", "The gap in r²SCAN+rVV10 is typically 20 to 30% too narrow, by our tests.", "With spin–orbit coupling a gap in r²SCAN+rVV10 is usually too narrow, so it needn't be nearer the real one than the gap without."], "values": {"surface_energy_J_per_m2": 0.44, "ionisation_energy_eV": 5.36, "electron_affinity_eV": 3.53, "ionisation_energy_hse06_eV": 5.63, "electron_affinity_hse06_eV": 3.31, "gap_at_face_eV": 1.84, "tensile_surface_stress_averaged_over_directions_N_per_m": 0.3, "outer_atoms_move_out_from_slab_middle_A": {"Zn": -0.54, "Te": 0.2}}, "measured": ["The measured electron affinity is 3.53 eV, at room temperature (quoted by Devi et al., Beilstein Journal of Nanotechnology, 2025).", "A measured value depends on the face, and on how clean and flat the surface was.", "Measured on ZnTe (F-43m): electron affinity 3.5 eV (approximate value).", "Measured on ZnTe (zincblende, F-43m): electron affinity 3.53 eV.", "Measured: ionisation energy 5.76 eV ((110) face).", "Measured: surface energy 0.56 J/m² ((110) face, fracture energy, fracture experiments)."], "structure": {"cell": {"a": 6.082}, "sites": [["Zn", "4a", 0, 0, 0], ["Te", "4c", 0.25, 0.25, 0.25]], "relaxed_in": "r²SCAN+rVV10", "starting_structure": "a calculated one from the Materials Project", "slab": {"atoms": 20, "thickness_A": 21.5, "surface_cell": {"a": 4.3, "b": 6.08, "gamma": 90.0}}}, "ground_state": {"method": "r²SCAN+rVV10", "program": "dft", "energy_above_hull_meV_per_atom": 0, "magnetic_order": "none"}, "notes_on_the_results": {"notes": ["The values leave out spin–orbit coupling, which takes the crystal's gap from 1.84 to 1.56 eV, and can move both band edges.", "The remaining notes are on the crystal's structure and ground state.", "The crystal's relaxation began in space group P3_1 with 6 atoms in the primitive cell, and ended within 0.03 Å of the higher symmetry of space group F-43m."]}, "run_times": {"this_property": ["The learned potential PET-OMat, first guess at the structure, which DFT may not use (2 atoms): 10 s on 4 vCPUs (AMD EPYC).", "The learned potential PET-OMat, screening and relaxations of candidate slabs, 4 runs (at most 128 atoms): from 25 s (1 face) to 33 s (7 faces) on 16 vCPUs, summing to 1.9 min.", "r²SCAN+rVV10 relaxation in a fixed cell, 4 runs (cell with vacuum): from 9 s (20 atoms, 9 k-points, 4 steps) to 16 s (20 atoms, 12 k-points, 4 steps) on 16 vCPUs (AMD EPYC), summing to 51 s.", "r²SCAN+rVV10 single point, 10 runs: from 5 s (4 atoms, 128 k-points) to 45 s (20 atoms, 20 k-points, cell with vacuum) on 4 vCPUs, summing to 2.7 min.", "r²SCAN+rVV10 single point, 10 runs: from 17 s (2 atoms, 3,666 k-points) to 5.2 min (72 atoms, 42 k-points, cell with vacuum) on 16 vCPUs (AMD EPYC), summing to 12 min.", "r²SCAN+rVV10 single point with band energies, 2 runs (cell with vacuum): 27 s (20 atoms, 20 k-points, bands at 26 k-points) and 31 s (28 atoms, 16 k-points, bands at 16 k-points) on 16 vCPUs (AMD EPYC).", "r²SCAN+rVV10 single point with band energies, 2 runs (2 atoms, bands at 1 k-point): 4 s (6×6×6 k-mesh) and 4 s (5×5×5 k-mesh) on 4 vCPUs (AMD EPYC).", "HSE06 single point with band energies (2 atoms, 6×6×6 k-mesh, bands at 3 k-points): 9 s on 16 vCPUs (AMD EPYC).", "HSE06 single point, 2 runs (cell with vacuum): 84 s (14 atoms, 6 k-points) and 3.1 min (20 atoms, 4 k-points) on 16 vCPUs (AMD EPYC).", "Together these used 5.7 vCPU-hours.", "These runs were for 5 cuts of its faces together."]}}